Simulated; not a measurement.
{"formula": "Ca4AgAu3", "space_group": "Pmm2", "property": "Bader charges", "method": {"name": "r²SCAN, with Bader's analysis of the density", "program": "our DFT code", "known_error": "In our tests on over 100 crystals, our DFT code's and VASP's mean charges of an element differed by 0.01 e in the median, and by about 0.3 e at most, in perchlorates, where our DFT code's match a calculation with all the electrons."}, "notes": ["Sites are numbered by element in the order of the structure's list, and are given only where an element's atoms differ by 0.05 e or more.", "A Bader charge is not an oxidation state: in a salt it's usually smaller, and in an alloy it also counts how the atoms share the space.", "Our own script averages the atoms' charges, and gives any maximum of the density on a bond between two like atoms of a non-metal or metalloid to those atoms.", "Electrons between the atoms, as in an electride, count as an atom's unless the density has a maximum there.", "The values leave out spin–orbit coupling."], "values": {"mean_charges_e": {"Ca": 1.39, "Ag": -1.16, "Au": -1.47}, "charges_of_unlike_sites_e": {"Au1": -1.54, "Au2": -1.43, "Au3": -1.43}, "mean_basin_volumes_Å3": {"Ca": 15.0, "Ag": 34.4, "Au": 36.6}}, "structure": {"cell": {"a": 4, "b": 4.601, "c": 11.099}, "sites": [["Ca", "1a", 0, 0, 0], ["Ca", "1b", 0, 0.5, 0.2752], ["Ca", "1c", 0.5, 0, 0.4911], ["Ca", "1d", 0.5, 0.5, 0.7766], ["Ag", "1a", 0, 0, 0.7111], ["Au", "1b", 0, 0.5, 0.558], ["Au", "1c", 0.5, 0, 0.2158], ["Au", "1d", 0.5, 0.5, 0.055]], "relaxed_in": "r²SCAN", "starting_structure": "a calculated one from the Alexandria database"}, "ground_state": {"method": "r²SCAN", "program": "our DFT code", "energy_above_hull_meV_per_atom": 4, "magnetic_order": "none"}, "run_times": {"this_property": ["Our DFT code, r²SCAN single point with Bader charges (8 atoms, 432 k-points): 48 s on 4 vCPUs (AMD EPYC)."]}}